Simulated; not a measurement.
{"formula": "LaTiNbO6", "space_group": "C2", "property": "Raman spectrum", "method": {"name": "harmonic modes at Γ, from force constants, Born charges and Raman tensors by perturbation theory in r²SCAN, with Placzek's formula for a powder's areas at 532 nm and 300 K, off resonance", "program": "The DFT code, with our own scripts for the modes, their symmetries and their areas", "known_error": "In our tests on 40 insulators, half of 110 measured Raman lines were met within 1.4%, and nine in ten within 7%; the line of largest area was the one that is measured strongest in 8 of 10 crystals (whose spectra we took from memory), and no efficiency was set against a measured one."}, "notes": ["Strongest means of largest area. Widths aren't calculated, and a narrow line may stand taller.", "Only a few kinds of bond are examined in naming a mode's motion, so it may also stretch others.", "Stability away from Γ wasn't calculated.", "The remaining notes are on the crystal's structure and ground state.", "In a wide-gap oxide of Ti, V, Nb, Ta, Mo or W, the gap in r²SCAN is typically 0 to 15% below the measured edge of absorption, by our tests."], "caution": "Some of these results are doubtful; see the notes after them.", "structure": {"cell": {"a": 11.191, "b": 8.858, "c": 5.273, "beta": 115.06}, "sites": [["La", "2a", 0, 0, 0], ["La", "2b", 0, 0.3796, 0.5], ["Ti", "4c", 0.236, 0.6059, 0.2023], ["Nb", "4c", 0.2304, 0.77, 0.6955], ["O", "4c", 0.1411, 0.6063, 0.7931], ["O", "4c", 0.1406, 0.1498, 0.4041], ["O", "4c", 0.141, 0.2279, 0.9029], ["O", "4c", 0.1406, 0.7678, 0.2865], ["O", "4c", 0.1404, 0.9343, 0.7724], ["O", "4c", 0.1462, 0.4467, 0.2785]], "relaxed_in": "r²SCAN", "starting_structure": "a calculated one from the Materials Project"}, "values": {"lines_allowed_by_symmetry": 51, "strongest_line_cm-1": 620, "strongest_line_percent_of_area": 9, "strongest_line_efficiency_1e-9_per_cm_per_sr": 130, "total_efficiency_1e-9_per_cm_per_sr": 1500, "lines": [{"frequency_cm-1": 77, "symmetry": "A", "area_percent_of_strongest": 7, "kinetic_energy_and_motion": "La 74%, Nb 16%"}, {"frequency_cm-1": 89, "symmetry": "B", "area_percent_of_strongest": 27, "kinetic_energy_and_motion": "Ti 50%, Nb 46%"}, {"frequency_cm-1": 94, "symmetry": "A", "area_percent_of_strongest": 73, "kinetic_energy_and_motion": "Nb 50%, Ti 28%, O 21%"}, {"frequency_cm-1": 102, "symmetry": "B", "area_percent_of_strongest": 14, "kinetic_energy_and_motion": "La 84%"}, {"frequency_cm-1": 110, "symmetry": "A", "area_percent_of_strongest": 2, "kinetic_energy_and_motion": "La 47%, Nb 19%, O 19%"}, {"frequency_cm-1": 116, "symmetry": "B", "area_percent_of_strongest": 2, "kinetic_energy_and_motion": "La 56%, O 31%"}, {"frequency_cm-1": 123, "symmetry": "B", "area_percent_of_strongest": 7, "kinetic_energy_and_motion": "La 96%"}, {"frequency_cm-1": 149, "symmetry": "B", "area_percent_of_strongest": 4, "kinetic_energy_and_motion": "La 60%, O 21%"}, {"frequency_cm-1": 150, "symmetry": "A", "area_percent_of_strongest": 5, "kinetic_energy_and_motion": "Nb 43%, O 26%, La 21%"}, {"frequency_cm-1": 167, "symmetry": "A", "area_percent_of_strongest": 55, "kinetic_energy_and_motion": "O 44%, Ti 32%"}, {"frequency_cm-1": 173, "symmetry": "B", "area_percent_of_strongest": 72, "kinetic_energy_and_motion": "O 90%"}, {"frequency_cm-1": 204, "symmetry": "A", "area_percent_of_strongest": 72, "kinetic_energy_and_motion": "O 93%"}, {"frequency_cm-1": 207, "symmetry": "B", "area_percent_of_strongest": 4, "kinetic_energy_and_motion": "Nb 42%, O 40%"}, {"frequency_cm-1": 209, "symmetry": "A", "area_percent_of_strongest": 8, "kinetic_energy_and_motion": "O 84%"}, {"frequency_cm-1": 224, "symmetry": "B", "area_percent_of_strongest": 2, "kinetic_energy_and_motion": "O 85%"}, {"frequency_cm-1": 228, "symmetry": "A", "area_percent_of_strongest": 5, "kinetic_energy_and_motion": "O 72%, Ti 19%"}, {"frequency_cm-1": 243, "symmetry": "B", "area_percent_of_strongest": 11, "kinetic_energy_and_motion": "O 90%"}, {"frequency_cm-1": 251, "symmetry": "A", "area_percent_of_strongest": 3, "kinetic_energy_and_motion": "O 76%"}, {"frequency_cm-1": 255, "symmetry": "B", "area_percent_of_strongest": 9, "kinetic_energy_and_motion": "O 70%, Nb 21%"}, {"frequency_cm-1": 280, "symmetry": "B", "area_percent_of_strongest": 4, "kinetic_energy_and_motion": "O 74%"}, {"frequency_cm-1": 285, "symmetry": "A", "area_percent_of_strongest": 31, "kinetic_energy_and_motion": "O 97%"}, {"frequency_cm-1": 286, "symmetry": "B", "area_percent_of_strongest": 9, "kinetic_energy_and_motion": "O 49%, Ti 47%"}, {"frequency_cm-1": 315, "symmetry": "A", "area_percent_of_strongest": 5, "kinetic_energy_and_motion": "O 82%"}, {"frequency_cm-1": 339, "symmetry": "A", "area_percent_of_strongest": 20, "kinetic_energy_and_motion": "O 63%, Ti 30%; stretches Ti–O"}, {"frequency_cm-1": 350, "symmetry": "A", "area_percent_of_strongest": 37, "kinetic_energy_and_motion": "Ti 45%, Nb 28%, O 27%"}, {"frequency_cm-1": 352, "symmetry": "B", "area_percent_of_strongest": 19, "kinetic_energy_and_motion": "O 66%, Ti 26%"}, {"frequency_cm-1": 368, "symmetry": "B", "area_percent_of_strongest": 7, "kinetic_energy_and_motion": "O 90%"}, {"frequency_cm-1": 386, "symmetry": "A", "area_percent_of_strongest": 6, "kinetic_energy_and_motion": "O 73%, Ti 22%"}, {"frequency_cm-1": 388, "symmetry": "B", "area_percent_of_strongest": 7, "kinetic_energy_and_motion": "O 44%, Ti 40%, Nb 15%"}, {"frequency_cm-1": 404, "symmetry": "A", "area_percent_of_strongest": 9, "kinetic_energy_and_motion": "O 84%"}, {"frequency_cm-1": 422, "symmetry": "B", "area_percent_of_strongest": 16, "kinetic_energy_and_motion": "O 95%"}, {"frequency_cm-1": 432, "symmetry": "A", "area_percent_of_strongest": 39, "kinetic_energy_and_motion": "O 95%; stretches Ti–O"}, {"frequency_cm-1": 441, "symmetry": "B", "area_percent_of_strongest": 5, "kinetic_energy_and_motion": "O 93%; stretches Ti–O"}, {"frequency_cm-1": 456, "symmetry": "B", "area_percent_of_strongest": 6, "kinetic_energy_and_motion": "O 88%; stretches Ti–O"}, {"frequency_cm-1": 472, "symmetry": "A", "area_percent_of_strongest": 37, "kinetic_energy_and_motion": "O 84%"}, {"frequency_cm-1": 477, "symmetry": "B", "area_percent_of_strongest": 47, "kinetic_energy_and_motion": "O 97%; stretches Nb–O"}, {"frequency_cm-1": 479, "symmetry": "A", "area_percent_of_strongest": 12, "kinetic_energy_and_motion": "O 97%; stretches Ti–O"}, {"frequency_cm-1": 497, "symmetry": "A", "area_percent_of_strongest": 13, "kinetic_energy_and_motion": "O 90%; stretches Nb–O"}, {"frequency_cm-1": 525, "symmetry": "B", "area_percent_of_strongest": 8, "kinetic_energy_and_motion": "O 82%; stretches Nb–O"}, {"frequency_cm-1": 536, "symmetry": "B", "area_percent_of_strongest": 4, "kinetic_energy_and_motion": "O 75%; stretches Nb–O"}, {"frequency_cm-1": 553, "symmetry": "A", "area_percent_of_strongest": 10, "kinetic_energy_and_motion": "O 77%; stretches Nb–O"}, {"frequency_cm-1": 562, "symmetry": "B", "area_percent_of_strongest": 10, "kinetic_energy_and_motion": "O 85%; stretches Ti–O"}, {"frequency_cm-1": 564, "symmetry": "A", "area_percent_of_strongest": 32, "kinetic_energy_and_motion": "O 81%; stretches Nb–O and Ti–O"}, {"frequency_cm-1": 595, "symmetry": "B", "area_percent_of_strongest": 71, "kinetic_energy_and_motion": "O 92%; stretches Nb–O"}, {"frequency_cm-1": 620, "symmetry": "A", "area_percent_of_strongest": 100, "kinetic_energy_and_motion": "O 91%; stretches Nb–O"}, {"frequency_cm-1": 634, "symmetry": "B", "area_percent_of_strongest": 18, "kinetic_energy_and_motion": "O 88%; stretches Nb–O and Ti–O"}, {"frequency_cm-1": 658, "symmetry": "A", "area_percent_of_strongest": 5, "kinetic_energy_and_motion": "O 95%; stretches Nb–O"}, {"frequency_cm-1": 691, "symmetry": "A", "area_percent_of_strongest": 82, "kinetic_energy_and_motion": "O 98%; stretches Ti–O"}, {"frequency_cm-1": 691, "symmetry": "B", "area_percent_of_strongest": 27, "kinetic_energy_and_motion": "O 94%; stretches Ti–O"}, {"frequency_cm-1": 751, "symmetry": "B", "area_percent_of_strongest": 19, "kinetic_energy_and_motion": "O 95%; stretches Nb–O"}, {"frequency_cm-1": 753, "symmetry": "A", "area_percent_of_strongest": 68, "kinetic_energy_and_motion": "O 99%; stretches Nb–O"}], "optical_modes_by_where_symmetry_allows_them": {"Raman and infrared": "25A + 26B"}, "mean_electronic_permittivity": 4.78}, "ground_state": {"method": "r²SCAN", "program": "dft", "energy_above_hull_meV_per_atom": 14, "magnetic_order": "none"}, "notes_on_the_results": {"notes": ["The line at 691 cm⁻¹ is 82% as strong as the strongest, so a small error could make them change places.", "In the vibration at 620 cm⁻¹, with the largest move of an atom taken as 0.1 Å, the first-order changes of length include −0.05 to +0.06 Å for Ti–O (1.87 to 2.02 Å long, and changing most at 1.95), −0.07 to +0.09 Å for Nb–O (1.91 to 2.05 Å long, and changing most at 1.96) and −0.08 to +0.06 Å for La–O (2.42 to 2.75 Å long, and changing most at 2.64).", "For the three strongest lines, the sites with at least 15% of the kinetic energy are: O4 (44%), O5 (18%) and O2 (17%) in the A line at 620 cm⁻¹; O6 (46%) and O2 (15%) in the A line at 691 cm⁻¹; Nb (50%) and Ti (28%) in the A line at 94 cm⁻¹. An element's sites are numbered in the structure's order.", "Polar modes are given at their transverse frequencies, with only the Raman area that is scattered within about 15 cm⁻¹ of those. Their longitudinal and oblique waves scatter at other frequencies, up to 799 cm⁻¹, and are left out of the lines, the total and the shares.", "The remaining notes are on the crystal's structure and ground state.", "The crystal lies 14 meV per atom above another structure of this formula, one from the Materials Project in space group Pna2_1."]}, "run_times": {"this_property": ["r²SCAN DFPT Γ-point phonons, permittivity and Born charges with their ground state (18 atoms, 45 k-points, further k-points of its own for the field's response): 37 s on 16 vCPUs (AMD EPYC).", "r²SCAN DFPT Raman tensors and χ⁽²⁾ with their ground state (18 atoms, 3×3×3 k-mesh, 36-point k-mesh for the density and further k-points of its own for the field's response): 45 s on 16 vCPUs (AMD EPYC).", "Together these used 22 vCPU-minutes."]}}